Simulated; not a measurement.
{"formula": "ZrW2O8", "space_group": "P2_13", "property": "an insulator's quasiparticle gap, as photoemission measures it", "method": {"name": "G₀W₀, starting from the crystal as relaxed in r²SCAN", "program": "dft", "settings": {"start": "r²SCAN"}, "as_run": ["G₀W₀ from r²SCAN, by the DFT code, on the structure that r²SCAN relaxed in the DFT code, with the screening's full dependence on frequency and without spin–orbit coupling or phonons."], "by_quantity": ["band gap, least direct gap: G₀W₀ from r²SCAN"], "in_general": "One step of many-body perturbation theory corrects a starting functional's band edges for screened exchange and correlation. Excitons, phonons and spin–orbit coupling, which usually lower absorption edges, are left out. Started from r²SCAN it averaged 0.1 eV above 24 simple solids' measured gaps, and started from HSE06 0.3, scattering by 0.2. From r²SCAN, shallow filled d levels left gaps too narrow, by 1.4 eV in CuCl and 0.5 in ZnO, probably partly because our basis is incomplete. The DFT code calculates the quasiparticle levels. Our own scripts extrapolate them in plane waves and k-points, interpolate the corrections onto the crystal's denser bands, and for heavy atoms may estimate spin–orbit coupling from its effect in r²SCAN."}, "notes": ["G₀W₀ from r²SCAN, by the DFT code, on the structure that r²SCAN relaxed in the DFT code, with the screening's full dependence on frequency and without spin–orbit coupling or phonons."], "structure": {"cell": {"a": 9.21}, "sites": [["Zr", "4a", 0.2516, 0.2516, 0.2516], ["W", "4a", 0.5914, 0.5914, 0.5914], ["W", "4a", 0.8497, 0.8497, 0.8497], ["O", "4a", 0.484, 0.484, 0.484], ["O", "4a", 0.7409, 0.7409, 0.7409], ["O", "12b", 0.036, 0.8064, 0.8166], ["O", "12b", 0.0442, 0.3036, 0.188]], "relaxed_in": "r²SCAN", "starting_structure": "a measured one from the Crystallography Open Database"}, "values": {"band_gap_by_G₀W₀_from_r²SCAN_in_eV": 5.99, "least_direct_gap_by_G₀W₀_from_r²SCAN_in_eV": 6.07, "excess_of_the_least_direct_gap_over_the_band_gap_by_G₀W₀_from_r²SCAN_in_eV": 0.08}, "notes_on_the_results": {"notes": ["Band gap by G₀W₀: 5.99 eV, indirect, from R to X. The least direct gap is 6.07 eV, at X.", "In r²SCAN, G₀W₀'s two edge states lie 4.17 eV apart. With bare exact exchange in place of r²SCAN's exchange and correlation they would lie 14.2 eV apart, so screening takes back 8.2 eV. The quasiparticles' weights Z are 0.75 at the top and 0.80 at the bottom.", "Convergence: 8 k-points, with the screening and the empty bands cut off at 100 eV, give an unconverged 5.79 eV. Extrapolating the mesh, from 4 and 8 points, changes that by 0.00 eV. Extrapolating the basis, by runs with harder PAW files and cutoffs of up to 260 eV on a coarser mesh, and by a remainder that is fitted to higher cutoffs in small cells, changes it by +0.20 eV. The numerical error is about ±0.07 eV, mostly from the basis.", "Spin–orbit coupling narrows r²SCAN's gap by 0.04 eV, and with its effect on each edge G₀W₀ would give about 5.96 eV."], "on_the_method": {"caveats": ["The numerical error is about ±0.07 eV, mostly from the basis."], "uncertainty_of_the_calculation": {"band gap": "0.07 eV"}}}, "run_times": {"this_calculation": ["G₀W₀@r²SCAN quasiparticle energies with their ground state, 3 runs (44 atoms): from 24 s (1 k-point, 2,140 bands, 105 eV screening cutoff) to 1.9 min (2×2×2 k-mesh, 1,950 bands, 100 eV screening cutoff) on 16 vCPUs (AMD EPYC), summing to 3.2 min.", "G₀W₀@r²SCAN quasiparticle energies with their ground state (44 atoms, 1 k-point, 1,950 bands, 100 eV screening cutoff): 51 s on 4 vCPUs (AMD EPYC).", "G₀W₀@r²SCAN quasiparticle energies with their ground state, 2 runs (44 atoms, 1 k-point): 56 s (3,991 bands, 165 eV screening cutoff) and 6.4 min (7,668 bands, 260 eV screening cutoff) on 60 vCPUs.", "r²SCAN+SOC single point with band energies (44 atoms, 3×3×3 k-mesh, with a search for the band edges over many further k-points): 52 s on 16 vCPUs (AMD EPYC).", "r²SCAN single point with band energies (44 atoms, 3×3×3 k-mesh, bands at 3 k-points): 9 s on 16 vCPUs (AMD EPYC).", "Together these used 8.5 vCPU-hours."]}}